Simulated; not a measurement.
{"formula": "Sr2Ir2GaSi", "space_group": "P4mm", "property": "relaxed structure and formation energy", "method": {"name": "r²SCAN", "program": "our DFT code", "known_error": "On alloys and other crystals with few anions or none in our tests, it missed measured formation enthalpies by 0.05 eV per atom and volumes by 1.5% on average. Its competing phases and elements may have used any of our builds. Put on one zero, their energies agreed within 0.13 meV per atom in nine of ten, but about one magnetic run in fifty ended in another state."}, "notes": ["A learned potential took the relaxation's first steps, and DFT finished it. No distortion of lower symmetry was looked for, except any that an order of spins or orbitals brings, so the crystal may be unstable against one.", "The values with spin–orbit coupling rest on a further run, with no atom moved. All the others leave it out. In our tests on six compounds, our DFT code and VASP differed by 0.01 eV per atom on average in the coupling's effect on the formation energy.", "The hull is built from a list of measured and predicted phases of these elements, in the same method. Most of those were relaxed by a learned potential and then loosely by DFT, which in a few left the potential's cell as it was.", "In our tests the cohesive energies of 22 transition metals missed by 0.4 eV per atom on average, and a compound carries its elements' errors in proportion.", "The states at the Fermi level are averaged over about 0.1 eV.", "A label such as Sr1 counts that element's sites, in the structure's order.", "The formation energy is relative to fcc Sr (ferromagnetic in r²SCAN, unlike the real metal; the moments lower that metal by about 8 meV per Sr atom), fcc Ir, α-Ga and diamond Si.", "Our list of phases has no other structure of this formula, so none was compared."], "values": {"formation_energy_eV_per_atom": -0.714, "energy_above_hull_meV_per_atom": 8, "cohesive_energy_eV_per_atom": 4.94, "band_gap_eV": 0.0, "states_at_fermi_level_per_eV_per_atom": 0.47, "unenhanced_sommerfeld_coefficient_mJ_per_K2_per_mol_of_atoms": 1.11, "density_g_per_cm3": 7.85, "volume_Å3_per_atom": 23.19, "magnetic_order": "none", "formation_energy_with_spin_orbit_eV_per_atom": -0.696, "band_gap_with_spin_orbit_eV": 0.0, "states_at_fermi_level_with_spin_orbit_per_eV_per_atom": 0.47, "dimensions_of_bonding": 3, "is_polar": true, "nearest_neighbours_Å": {"Ir–Si": 2.39, "Ir–Ga": 2.54, "Sr–Ga": 3.19, "Sr–Ir": 3.19}, "neighbours": {"Sr1": "4 Ir at 3.19 Å, 4 Si at 3.26 Å, 2 Ga at 3.77 and 3.95 Å and 8 Sr (4 at 4.15 and 4 at 4.24 Å)", "Sr2": "4 Ga at 3.19 Å, 4 Ir at 3.26 Å, 2 Si at 3.58 and 4.14 Å and 8 Sr (4 at 4.15 and 4 at 4.24 Å)", "Ir": "2 Si at 2.39 Å, 2 Ga at 2.54 Å, 4 Ir at 3.00 Å and 4 Sr (2 at 3.19 and 2 at 3.26 Å)", "Ga": "4 Ir at 2.54 Å, 6 Sr (4 at 3.19, 1 at 3.77 and 1 at 3.95 Å) and 4 Si at 3.90 Å", "Si": "4 Ir at 2.39 Å and 4 Sr at 3.26 Å [1 more Sr at 3.58 Å]"}, "lowest_mixture_of_other_formulas": [{"formula": "Sr2IrGa", "space_group": "R3m", "share_of_atoms": 0.444, "formation_energy_eV_per_atom": -0.507, "structure_is_from": "OQMD"}, {"formula": "SrIr2Si2", "space_group": "I4/mmm", "share_of_atoms": 0.37, "formation_energy_eV_per_atom": -0.959, "structure_is_by_analogy": true}, {"formula": "Sr2Ir4Ga3Si", "space_group": "C2", "share_of_atoms": 0.185, "formation_energy_eV_per_atom": -0.767, "structure_is_from": "our own calculations"}], "energy_above_that_mixture_meV_per_atom": 8}, "structure": {"cell": {"a": 4.244, "c": 7.726}, "sites": [["Sr", "1a", 0, 0, 0], ["Sr", "1b", 0.5, 0.5, 0.3709], ["Ir", "2c", 0.5, 0, 0.6915], ["Ga", "1a", 0, 0, 0.5117], ["Si", "1b", 0.5, 0.5, 0.8348]], "relaxed_in": "r²SCAN", "before_relaxation": {"source": "a calculated one from the Open Quantum Materials Database", "space_group": "P4mm", "cell": {"a": 4.273, "c": 7.642}, "sites": [["Sr", "1a", 0, 0, 0], ["Sr", "1b", 0.5, 0.5, 0.3625], ["Ir", "2c", 0.5, 0, 0.6882], ["Ga", "1a", 0, 0, 0.5031], ["Si", "1b", 0.5, 0.5, 0.836]]}}, "notes_on_the_results": {"notes": ["No lower state came from starting with parallel or opposed spins. The first, coarse run had moments, which died in the relaxation."]}, "run_times": {"relaxation_and_ground_state": ["The learned potential PET-MAD, first guess at the structure, which DFT may not use (6 atoms): 10 s on 4 vCPUs (AMD EPYC).", "Our DFT code, r²SCAN single point, 11 runs: from 8 s (6 atoms, 216 k-points, light settings) to 37 s (12 atoms, 144 k-points, spin-polarised, light settings) on 4 vCPUs (AMD EPYC), summing to 3.5 min.", "Our DFT code, r²SCAN single point (12 atoms, 108 k-points, spin-polarised, light settings): 15 s on 16 vCPUs (AMD EPYC).", "Our DFT code, r²SCAN relaxation (6 atoms, 294 k-points, spin-polarised, 6 steps): 17 s on 16 vCPUs (AMD EPYC).", "Our DFT code, r²SCAN single point with band energies (6 atoms, 405 k-points, bands at 165 k-points): 21 s on 4 vCPUs (AMD EPYC).", "Our DFT code, r²SCAN single point with density of states (6 atoms, 128 k-points, 1,024-point k-mesh for the density of states): 21 s on 4 vCPUs (AMD EPYC).", "Our DFT code, r²SCAN+SOC single point with density of states (6 atoms, 128 k-points, 1,024-point k-mesh for the density of states): 19 s on 16 vCPUs (AMD EPYC).", "Together these used 31 vCPU-minutes."]}}